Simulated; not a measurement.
{"fragment": "CH2CH2I", "formula": "C2H4I", "covered_by": "CH3*, 6 in the cell, or 5.9 a nm²", "face": "Ru(0001)", "about": "Part of a network of reactions for the thermal atomic layer deposition of Ru on itself. The slab was cut from the crystal at rev-vdW-DF2's lattice (a = 2.711, c = 4.276 Å), and is 6.4 Å thick, with its lowest 50% of atoms held. In rev-vdW-DF2's tests of this slab with Cl, CO and an adatom, a finer k-mesh than the energies' moved an energy of adsorption by up to 0.01 eV (0.5%), a wider cell (where the site was the same) by 0.01 eV (0.6%), and more held layers by 0.07 eV (3.3%), where the percentages are of those energies' mean size.", "method": "Plane-wave PAW DFT in our DFT code. rev-vdW-DF2 made the structures and vibrations, from starts that learned potentials proposed, and r²SCAN+rVV10, optB88-vdW and RPBE are single points on those structures. optB88-vdW is close kin to rev-vdW-DF2, so their agreement shows little. RPBE has no dispersion, so it binds large fragments too weakly, to the slab and to each other. A star marks what is adsorbed. Energies are electronic, with no zero-point energy unless they say so. PET-MAD ran with D3 dispersion. The slab is Ru64, with its lowest 32 atoms held, in a cell of 1.02 nm² by 25 Å, with a dipole correction. Its k-mesh is 2×2 shifted for structures and 3×3 shifted for energies, which are extrapolated from a Gaussian smearing of 0.2 eV. Each energy had a search for lower electronic states. rev-vdW-DF2's also tested for a magnet, and the other methods have spin only where it found one. In a bond or a structure the slab's atoms are marked (s) and the layer's (l), and z is from the slab's highest atom under the layer alone. Atoms count as bonded within 1.22 times the sum of their covalent radii plus 0.1 Å, and hollows of different stacking aren't told apart. Wavenumbers are with the slab held still, so by the reduced mass the stretch of a bond to one of its atoms is too low, by up to about half where that atom is much the lighter. The layer is held still too, so the stretch of a heavy atom's bond to one of its light atoms can be several times too low. The layer's copies are spectators, and whatever the equation names is added to them. Every structure has that same count, which stay whole on the slab but are arranged anew, and its energy is taken against the layer alone, as its own search arranged it, which needn't be the lowest way. What is added can squeeze the spectators into the rest of a small cell, which can cost more than on a wide face at this coverage. Only a metal atom that is added, bare or in a complex, may bond to spectators, and not if one of its ligands is their like. Any other bond to one counts as another species, and so as another step. Whether such a layer would form, or last at a process's temperature, isn't tested here.", "the_layer_alone_in_rev-vdW-DF2": {"copies_by_their_bonds": {"C to 3 Ru": 4, "C to 2 Ru": 2}}, "known_errors": ["Against 9 binding energies of H, O and small molecules on Ru, Rh and Ir, derived from measurements, the mean absolute error was 0.33 eV (29% of the mean size) in rev-vdW-DF2, 0.49 (43%) in r²SCAN+rVV10, 0.33 (29%) in optB88-vdW and 0.29 (25%) in RPBE. In rev-vdW-DF2, all of them were too strong. RPBE's error is mostly that of NH₃ and two alkanes, which it binds too weakly or not at all. In rev-vdW-DF2, 7 differences between them of over 0.2 eV (0.61 on average) were 25% off, and 100% had the right sign. So rev-vdW-DF2 missed our pass mark (0.2 eV and 25%, with differences under 50% off and 85% right in sign). Trends between faces are barely tested. No measured case had a halogen, a precursor or a large ligand, or was on Mo or a compound.", "That check is of clean faces. Among spectators only two values were checked, water's binding among O on Ru and CO's barrier to burning among O on Rh (with 0.44 of a layer, against the measured 0.5), and the mean absolute error was 0.18 eV (20% of the mean size) in rev-vdW-DF2, 0.33 (37%) in r²SCAN+rVV10, 0.18 (21%) in optB88-vdW and 0.27 (30%) in RPBE. These are too few for a pass.", "A lower arrangement may exist. A fragment that is no step's reactant has seldom had such a start.", "Of 161 random states and tops on covered faces, a search twice as long from another seed found one lower by over 0.1 eV for 29 (18%), by 1.12 eV at most, and only a higher one for 25. It found one for 1 of the 2 that had none.", "In 14 random cases with no spin in the narrower cells, VASP's r²SCAN+rVV10 gave the saddles' heights over their two ends within 0.008 eV of this program's on average (1.0% of their mean size), and 0.04 eV at worst."], "search": "The learned potential PET-MAD relaxed 56 starts, and then 32 changes to the lowest. Some were set aside, as it broke up (11 starts); a spectator broke up (1 start). Another learned potential relaxed the lowest again. DFT relaxed 3 of the proposed structures.", "reaction": "2 CH4(g) + HI(g) → CH2CH2I* + 2.5 H2(g)", "its_energy_eV": {"covered": {"rev-vdW-DF2": 1.15, "r²SCAN+rVV10": 1.24, "optB88-vdW": 0.98, "RPBE": 2.8, "range": "1.82 eV, 118% of their mean size (0.26 eV without RPBE)", "signs": "agree"}}, "in_rev-vdW-DF2": {"bonded": "C to 2 Ru; I to 3 Ru", "bonds_to_the_slab_Å": {"C1–Ru(s)": [2.19, 2.53], "I7–Ru(s)": [2.66, 2.88, 3.24]}, "own_bonds_Å": {"C1–H2": 1.14, "C1–H3": 1.1, "C1–C4": 1.5, "C4–H5": 1.1, "C4–H6": 1.1, "C4–I7": 2.25}, "bader_charge_e": -0.2, "bader_charges_e": {"C1": -0.21, "H2": -0.03, "H3": 0.0, "C4": -0.12, "H5": 0.05, "H6": 0.03, "I7": 0.09}, "work_function_eV": {"the_layer_alone": 3.84, "with_it": 3.95}, "wavenumbers_cm-1": "48 83 110 116 249 295 349 434 562 755 978 995 1017 1106 1285 1292 1396 2552 2949 2953 3046", "to_the_nearest_spectators_Å": ["H3–H(l) 1.84", "H3–H(l) 1.91", "H3–H(l) 2.13"], "structure_Å": "C1 0.00 0.00 1.92; H2 -1.08 -0.37 1.93; H3 -0.07 1.06 2.22; C4 0.70 -0.69 3.05; H5 1.64 -0.21 3.33; H6 0.09 -0.93 3.93; I7 1.32 -2.74 2.36; Ru(s) 1.03 -0.11 -0.01; Ru(s) -1.59 -0.14 -0.05; Ru(s) 2.45 -2.48 -0.04; Ru(s) 1.07 -4.89 -0.05; Ru(s) -0.24 -2.49 -0.05; H(l) 1.53 1.89 2.60; H(l) -0.32 2.95 2.19; H(l) -2.14 1.44 2.57"}, "notes": ["On the clean face it relaxed to C2H4* + I*."], "doubts": ["Some of these results are doubtful; see the notes after them."], "notes_on_the_results": {"doubts": ["In rev-vdW-DF2 1 of 3 starts of CH2CH2I* didn't stay as they were. The lowest of those became C2H4* + I*, 1.18 eV below the given state, which may be short-lived."]}, "run_times": ["a search for a fragment's layers with the learned potential PET-MAD (120 atoms): 2,572 s on 16 vCPUs (AMD EPYC).", "anneals by molecular dynamics, and relaxations with a learned potential, and not DFT (88 atoms): 100 s on one shared H100.", "relaxations with a learned potential, and not DFT, 2 runs (88 to 95 atoms): 2 s each on one shared H100.", "rev-vdW-DF2 relaxation of a slab in our DFT code, 7 runs (88 to 95 atoms): 51 to 493 s each on 16 vCPUs (AMD EPYC).", "rev-vdW-DF2 single point on a slab in our DFT code, with a search for lower electronic states, 4 runs (88 to 95 atoms): 25 to 416 s each on 16 vCPUs (AMD EPYC).", "a search for a fragment's poses with the learned potential PET-MAD (71 atoms): 662 s on 16 vCPUs (AMD EPYC).", "a search for a fragment's poses among spectators with the learned potential PET-MAD (95 atoms): 554 s on 16 vCPUs (AMD EPYC).", "r²SCAN+rVV10 single point on a slab in our DFT code, with a search for lower electronic states, 2 runs (88 to 95 atoms): 154 to 266 s each on 16 vCPUs (AMD EPYC).", "optB88-vdW single point on a slab in our DFT code, with a search for lower electronic states, 2 runs (88 to 95 atoms): 70 to 96 s each on 16 vCPUs (AMD EPYC).", "RPBE single point on a slab in our DFT code, with a search for lower electronic states, 2 runs (88 to 95 atoms): 59 to 65 s each on 16 vCPUs (AMD EPYC).", "rev-vdW-DF2 force constants of an adsorbate by finite differences in our DFT code, 2 runs (95 atoms): 411 to 769 s each on 16 vCPUs (AMD EPYC)."]}